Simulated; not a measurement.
{"step": "NH2* + O* → NH* + OH*", "face": "MnP-type RhSi(011)", "about": "Part of a network of reactions for the thermal atomic layer deposition of RhSi on itself. The slab was cut from the crystal at rev-vdW-DF2's lattice (a = 5.570, b = 3.107, c = 6.393 Å), and is 7.0 Å thick, with its lowest 50% of atoms held and Si outermost. In rev-vdW-DF2 it had the lowest surface energy of 38 endings of 9 low-index faces that aren't polar, each in its smallest cell, at chemical potentials midway between those of the film's equilibria with its two neighbouring solids. In rev-vdW-DF2's tests of this slab with Cl, CO and an adatom, a finer k-mesh than the energies' moved an energy of adsorption by up to 0.02 eV (1.2%), and more held layers by 0.05 eV (3.8%), where the percentages are of those energies' mean size. The film is taken to be this form of the crystal, though it may grow in another, or be amorphous.", "method": "Plane-wave PAW DFT in our DFT code. rev-vdW-DF2 made the structures and vibrations, from starts that learned potentials proposed, and r²SCAN+rVV10, optB88-vdW and RPBE are single points on those structures. optB88-vdW is close kin to rev-vdW-DF2, so their agreement shows little, and RPBE has no dispersion, so it binds large fragments too weakly. A star marks what is adsorbed. Each fragment is alone in its cell on a clean face, where a film that grows is crowded and rough. Energies are electronic, with no zero-point energy unless they say so. The slab is Rh48Si48, with its lowest 48 atoms held, in a cell of 1.58 nm² by 22.5 Å, with a dipole correction. Its k-mesh is 2×2 shifted for structures and 2×2 shifted for energies, which are extrapolated from a Gaussian smearing of 0.2 eV. Each energy had a search for lower electronic states. rev-vdW-DF2's also tested for a magnet, and the other methods have spin only where it found one. Wavenumbers are with the slab held still, so by the reduced mass the stretch of a bond to one of its atoms is too low, by up to about half where that atom is much the lighter. Reactants and products are each at their lowest found, and apart, from runs that aren't among those timed here. Atoms count as bonded within 1.22 times the sum of their covalent radii plus 0.1 Å, and hollows of different stacking aren't told apart.", "search": "The learned potential PET-MAD began 18 scans and 40 guesses with the bonds half made, and refined the lowest, which it also tried at 24 other places. Another learned potential climbed from 32 copies of the lowest tops. DFT tried 3 of the lowest paths, and a lower one may exist. Moves between sites and conformers are taken to be faster than the step. One calculator jumped between all these structures, which is the likely cause of any warning on its trajectory's energy.", "known_errors": ["Against 15 barriers of small molecules on Ru, Rh, Ir and NiAl, derived from measurements (three are those of functionals that match molecular beams, one of them RPBE), the mean absolute error was 0.41 eV (46% of the mean size) in rev-vdW-DF2, 0.50 (55%) in r²SCAN+rVV10, 0.35 (39%) in optB88-vdW and 0.16 (18%) in RPBE. On average rev-vdW-DF2 put the 7 from the gas 0.56 eV (77%) too low, the 5 splittings on the surface 0.29 eV (31%) too low and the 3 recombinations 0.28 eV (22%) too high. In rev-vdW-DF2, 29 differences between them of over 0.2 eV (0.87 on average) were 58% off, and 86% had the right sign. So rev-vdW-DF2 missed our pass mark (0.2 eV and 25%, with differences under 50% off and 85% right in sign). RPBE met it. Trends between faces are barely tested. No measured case had a halogen, a precursor or a large ligand, or was on Mo or a silicide.", "A random 162 steps were searched again on PET-MAD alone, about three times as hard and from another seed. In rev-vdW-DF2 its top was over 0.1 eV lower (about 14% of a typical barrier) in 24, and that much higher in 11. Only 10 of the lower ones were converged saddles that lead to the products, and those were at most 0.5 eV lower.", "As a test of the program alone, VASP made r²SCAN+rVV10 single points on the same structures for 1099 steps of smaller fragments without spin. Its barriers differed from our DFT code's by a mean 0.004 eV (0.6% of their mean size), and by at most 0.03."], "outcome": "The top is a saddle that was converged on DFT's forces, with a negative curvature along its mode. DFT relaxations from its two sides gave the structures before and after it. Those could stop at 0.05 eV/Å, so either may be a shelf and no true minimum.", "top_above_the_reactants_eV": {"rev-vdW-DF2": 0.1, "r²SCAN+rVV10": 0.09, "optB88-vdW": 0.18, "RPBE": 0.23, "range": "0.14 eV, 93% of their mean size (0.09 eV without RPBE)"}, "reaction_energy_eV": {"rev-vdW-DF2": 0.17, "r²SCAN+rVV10": 0.16, "optB88-vdW": 0.23, "RPBE": 0.22, "range": "0.07 eV, 36% of their mean size (0.07 eV without RPBE)", "signs": "agree"}, "rates": {"about": "By transition-state theory, at kT/h over the highest in free energy of the top and the two sides, with no tunnelling, diffusion or count of equivalent paths. Where two fragments meet, a constant is per site, and is to be multiplied by both coverages. The adsorbate's atoms vibrate harmonically on a rigid slab, with imaginary modes and those under 50 cm⁻¹ raised to that, which understates the entropy of what is loosely bound.", "°C": [200, 300, 400], "forward": {"rev-vdW-DF2_zero_point_change_to_the_top_eV": -0.09, "rev-vdW-DF2_prefactor_over_the_top_at_300_°C_per_s": "7.7e+11", "log10_rate_constant_per_s": {"rev-vdW-DF2": [10.9, 11.3, 11.5], "r²SCAN+rVV10": [11.0, 11.4, 11.6], "optB88-vdW": [10.3, 10.8, 11.1], "RPBE": [10.4, 10.6, 10.8], "range": [0.7, 0.8, 0.8], "range_without_RPBE": [0.7, 0.6, 0.5]}}, "backward": {"rev-vdW-DF2_zero_point_change_to_the_top_eV": -0.08, "rev-vdW-DF2_prefactor_over_the_top_at_300_°C_per_s": "1.8e+12", "log10_rate_constant_per_s": {"rev-vdW-DF2": [13.0, 13.1, 13.1], "r²SCAN+rVV10": [13.0, 13.1, 13.1], "optB88-vdW": [13.0, 13.1, 13.1], "RPBE": [13.0, 12.8, 12.7], "range": [0.0, 0.3, 0.4], "range_without_RPBE": [0.0, 0.0, 0.0]}}}, "in_rev-vdW-DF2": {"apart": {"NH2*": "N to 1 Si", "O*": "O to 1 Rh and 1 Si", "NH*": "N to 1 Rh and 1 Si", "OH*": "O to 1 Si"}, "along_the_path": {"before": {"eV_against_the_top_on_the_structures_mesh": -0.21, "parting_N1–H2_Å": 1.05, "forming_H2–O4_Å": 1.83, "bonded": "N to 1 Rh and 1 Si; O to 1 Si"}, "top": {"eV_against_the_top_on_the_structures_mesh": 0.0, "parting_N1–H2_Å": 1.32, "forming_H2–O4_Å": 1.22, "bonded": "N to 1 Rh and 1 Si; O to 1 Si"}, "after": {"eV_against_the_top_on_the_structures_mesh": -0.12, "parting_N1–H2_Å": 1.91, "forming_H2–O4_Å": 1.0, "bonded": "N to 1 Rh and 1 Si; O to 1 Si"}}, "at_the_top": {"bonds_to_the_slab_Å": {"N1–Si(s)": [1.74], "N1–Rh(s)": [2.26], "O4–Si(s)": [1.61]}, "own_bonds_Å": {"N1–H2": 1.32, "N1–H3": 1.03, "H2–O4": 1.22}, "bader_charge_e": -1.92, "bader_charges_e": {"N1": -1.46, "H2": 0.56, "H3": 0.37, "O4": -1.39}, "work_function_eV": {"clean": 4.84, "with_it": 5.13}, "d_band_centre_of_the_bonded_atoms_when_clean_eV": -2.05, "largest_move_of_a_slab_atom_Å": 0.26, "wavenumbers_cm-1": "1122i 123 221 282 535 694 749 769 849 1250 1502 3383", "structure_Å": "N1 0.00 0.00 1.26; H2 1.15 0.45 1.74; H3 -0.88 0.29 1.70; O4 2.27 0.92 1.81; Rh(s) 0.24 0.86 -0.81; Si(s) 0.02 -1.38 0.20; Si(s) 2.52 1.27 0.26"}}, "notes": ["In rev-vdW-DF2, r²SCAN+rVV10, optB88-vdW the top lies below the reactants or the products, so the barrier is only the rise to the higher of those."], "run_times": ["a search for a fragment's poses with the learned potential PET-MAD (99 atoms): 110 s on 16 vCPUs (AMD EPYC).", "a search for a step's saddles with the learned potential PET-MAD (100 atoms): 846 s on 16 vCPUs (AMD EPYC).", "rev-vdW-DF2 search for a saddle and its ends in our DFT code, with the learned potential PET-MAD choosing the steps, 2 runs (100 atoms): 438 to 782 s each on 16 vCPUs (AMD EPYC).", "rev-vdW-DF2 relaxation of a slab in our DFT code (96 atoms): 34 s on 16 vCPUs (AMD EPYC).", "rev-vdW-DF2 single point on a slab in our DFT code, with a search for lower electronic states, 3 runs (96 to 100 atoms): 20 to 315 s each on 16 vCPUs (AMD EPYC, Intel Xeon).", "r²SCAN+rVV10 single point on a slab in our DFT code, with a search for lower electronic states, 2 runs (96 to 100 atoms): 98 to 130 s each on 16 vCPUs (AMD EPYC).", "optB88-vdW single point on a slab in our DFT code, with a search for lower electronic states, 2 runs (96 to 100 atoms): 34 to 60 s each on 16 vCPUs (AMD EPYC).", "RPBE single point on a slab in our DFT code, with a search for lower electronic states, 2 runs (96 to 100 atoms): 19 to 26 s each on 16 vCPUs (AMD EPYC).", "searches for saddles and their ends with a learned potential, and not DFT (100 atoms): 11 s on one shared H100.", "rev-vdW-DF2 force constants of an adsorbate by finite differences in our DFT code (100 atoms): 590 s on 16 vCPUs (Intel Xeon)."]}